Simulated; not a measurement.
{"formula": "TbNi5Ge3", "space_group": "Pnma", "property": "Bader charges", "method": {"name": "r²SCAN, with Bader's analysis of the density", "program": "our DFT code", "known_error": "In our tests on ten compounds of lanthanides with 4f in the core, our DFT code's charge on the lanthanide was 0.03 to 0.08 e higher than VASP's, and no other element's differed by more."}, "notes": ["Sites are numbered by element in the order of the structure's list, and are given only where an element's atoms differ by 0.05 e or more.", "A Bader charge is not an oxidation state: in a salt it's usually smaller, and in an alloy it also counts how the atoms share the space.", "Our own script averages the atoms' charges, and gives any maximum of the density on a bond between two like atoms of a non-metal or metalloid to those atoms.", "Electrons between the atoms, as in an electride, count as an atom's unless the density has a maximum there.", "The remaining notes are on the crystal's structure and ground state.", "Tb is calculated as trivalent, with its 4f electrons held in the core, so their moment and levels are left out. Its PAW file is pslibrary's, regenerated with an added f projector that was set by agreement with VASP."], "structure": {"cell": {"a": 18.95, "b": 3.838, "c": 6.776}, "sites": [["Tb", "4c", 0.1451, 0.25, 0.1212], ["Ni", "4c", 0.0135, 0.25, 0.3839], ["Ni", "4c", 0.1122, 0.25, 0.6434], ["Ni", "4c", 0.2921, 0.25, 0.9262], ["Ni", "4c", 0.3003, 0.25, 0.3107], ["Ni", "4c", 0.4955, 0.25, 0.6348], ["Ge", "4c", 0.2361, 0.25, 0.6173], ["Ge", "4c", 0.4135, 0.25, 0.9103], ["Ge", "4c", 0.4252, 0.25, 0.3507]], "relaxed_in": "r²SCAN", "starting_structure": "a calculated one from the Open Quantum Materials Database"}, "values": {"mean_charges_e": {"Tb": 1.61, "Ni": -0.2, "Ge": -0.21}, "charges_of_unlike_sites_e": {"Ni1": -0.19, "Ni2": -0.04, "Ni3": -0.33, "Ni4": -0.25, "Ni5": -0.18, "Ge1": -0.24, "Ge2": -0.17, "Ge3": -0.21}, "mean_basin_volumes_Å3": {"Tb": 15.7, "Ni": 12.5, "Ge": 15.1}}, "ground_state": {"method": "r²SCAN", "program": "our DFT code", "energy_above_hull_meV_per_atom": 0, "magnetic_order_without_4f_moments": "none"}, "run_times": {"this_property": ["Our DFT code, r²SCAN single point with Bader charges (36 atoms, 180 k-points): 3.3 min on 16 vCPUs (Intel Xeon)."]}}